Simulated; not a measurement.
{"formula": "Na4La3BiS8", "space_group": "R-3m", "property": "relaxed structure and formation energy", "method": {"name": "r²SCAN+rVV10", "program": "dft"}, "notes": ["A learned potential took the relaxation's first steps, and DFT finished it. No distortion of lower symmetry was looked for, except any that an order of spins or orbitals brings, so the crystal may be unstable against one.", "The values with spin–orbit coupling rest on a further run, with no atom moved. All the others leave it out. In our tests on four compounds of Pb, formation energies lay 0.12 eV per atom below measured enthalpies on average without the coupling, and 0.03 below with it.", "The hull is built from a list of measured and predicted phases of these elements, in the same method. Most of those were relaxed by a learned potential and then loosely by DFT, which in a few left the potential's cell as it was.", "Without spin–orbit coupling, which lowers free atoms of Tl, Pb, Bi and Po, the cohesive energy is too high.", "A label such as Na1 counts that element's sites, in the structure's order.", "The formation energy is relative to bcc Na, double hcp La, rhombohedral Bi and orthorhombic S₈.", "Our list of phases has no other structure of this formula, so none was compared.", "Without spin–orbit coupling, the gap in r²SCAN+rVV10 of a compound of Pb, Bi or Po can be far wider than the real one, as it is in PbTe and Bi₂Te₃.", "With spin–orbit coupling a gap in r²SCAN+rVV10 is usually too narrow, so it needn't be nearer the real one than the gap without."], "caution": "Some of these results are doubtful; see the notes after them.", "structure": {"cell": {"a": 8.325, "c": 19.748}, "sites": [["Na", "3a", 0, 0, 0], ["Na", "9e", 0.5, 0, 0], ["La", "9d", 0.5, 0, 0.5], ["Bi", "3b", 0, 0, 0.5], ["S", "6c", 0, 0, 0.2465], ["S", "18h", 0.1643, 0.8357, 0.5799]], "relaxed_in": "r²SCAN+rVV10", "before_relaxation": {"source": "a calculated one from the Alexandria database", "space_group": "R-3m", "cell": {"a": 8.377, "c": 20.106}, "sites": [["Na", "3a", 0, 0, 0], ["Na", "9e", 0.5, 0, 0], ["La", "9d", 0.5, 0, 0.5], ["Bi", "3b", 0, 0, 0.5], ["S", "6c", 0, 0, 0.2445], ["S", "18h", 0.1646, 0.8354, 0.5784]]}}, "values": {"formation_energy_eV_per_atom": -1.821, "energy_above_hull_meV_per_atom": 1, "cohesive_energy_eV_per_atom": 4.6, "band_gap_eV": 2.76, "density_g_per_cm3": 4.09, "volume_Å3_per_atom": 24.7, "magnetic_order": "none", "formation_energy_with_spin_orbit_eV_per_atom": -1.799, "band_gap_with_spin_orbit_eV": 2.39, "dimensions_of_bonding": 3, "is_polar": false, "nearest_neighbours_Å": {"Bi–S": 2.85, "La–S": 2.87, "Na–S": 2.94}, "neighbours": {"Na1": "6 S at 2.98 Å [NaS₆ octahedron]", "Na2": "6 S (4 at 2.94 and 2 at 2.95 Å) [NaS₆ octahedron]", "La": "6 S (2 at 2.87 and 4 at 2.89 Å) [LaS₆ octahedron, angles 86 to 94°]", "Bi": "6 S at 2.85 Å [BiS₆ octahedron]", "S1": "3 La at 2.87 Å and 3 Na at 2.95 Å", "S2": "1 Bi at 2.85 Å, 2 La at 2.89 Å and 3 Na (2 at 2.94 and 1 at 2.98 Å)"}, "lowest_mixture_of_other_formulas": [{"formula": "NaLaS2", "space_group": "R-3m", "share_of_atoms": 0.75, "formation_energy_eV_per_atom": -2.132, "structure_is_from": "the Materials Project"}, {"formula": "NaBiS2", "space_group": "R-3m", "share_of_atoms": 0.25, "formation_energy_eV_per_atom": -0.894, "structure_is_from": "the Materials Project"}], "energy_above_that_mixture_meV_per_atom": 1}, "notes_on_the_results": {"notes": ["Through its 6 S, Na1 shares edges with 6 Na and 6 La, and corners with 6 Bi. Through its 6 S, Na2 shares edges with 6 Na, 4 La and 2 Bi, and corners with 6 La. Through its 6 S, La shares edges with 6 Na, 4 La and 2 Bi, and corners with 6 Na. Through its 6 S, Bi shares edges with 6 Na and 6 La, and corners with 6 Na.", "No moments survive from a start with parallel spins.", "Whether the band gap is direct is left open, since the calculated cell is nearly 4 copies of a smaller one, whose bands it folds together."], "on_the_method": {"known_error": "On compounds with a large volume per atom in our tests, it missed measured formation enthalpies by 0.06 eV per atom and volumes by 1.7% on average. Its competing phases and elements may have used any of our builds. Put on one zero, their energies agreed within 0.13 meV per atom in nine of ten, but about one magnetic run in fifty ended in another state."}}, "run_times": {"relaxation_and_ground_state": ["The learned potential PET-MAD, first guess at the structure, which DFT may not use (16 atoms): 13 s on 4 vCPUs (AMD EPYC).", "r²SCAN+rVV10 single point, 3 runs (16 atoms): from 10 s (16 k-points) to 20 s (98 k-points) on 4 vCPUs (Intel Xeon), summing to 47 s.", "r²SCAN+rVV10 relaxation (16 atoms, 3×3×3 k-mesh, 5 steps): 9 s on 16 vCPUs (Intel Xeon).", "r²SCAN+rVV10 single point with band energies, 2 runs (16 atoms, 3×3×3 k-mesh): 6 s (bands at 36 k-points) and 8 s (bands at 37 k-points) on 16 vCPUs (AMD EPYC).", "r²SCAN+rVV10 single point with band energies (16 atoms, 3×3×3 k-mesh, bands at 8 k-points): 14 s on 4 vCPUs (Intel Xeon).", "r²SCAN+rVV10+SOC single point with band energies, 2 runs (16 atoms, 16 k-points): 10 s (bands at 8 k-points) and 14 s (with a search for the band edges over many further k-points) on 16 vCPUs (AMD EPYC).", "Together these used 17 vCPU-minutes."]}}